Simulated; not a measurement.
{"formula": "AgOsCl2F6", "space_group": "Cmmm", "property": "Bader charges", "method": {"name": "r²SCAN+rVV10, with Bader's analysis of the density", "program": "our DFT code", "known_error": "In our tests on over 100 crystals, our DFT code's and VASP's mean charges of an element differed by 0.01 e in the median, and by about 0.3 e at most, in perchlorates, where our DFT code's match a calculation with all the electrons."}, "notes": ["A Bader charge is not an oxidation state: in a salt it's usually smaller, and in an alloy it also counts how the atoms share the space.", "Our own script averages the atoms' charges, and gives any maximum of the density on a bond between two like atoms of a non-metal or metalloid to those atoms.", "The values leave out spin–orbit coupling.", "The remaining notes are on the crystal's structure and ground state.", "Without a U, the gap in r²SCAN+rVV10 of a compound with moments on an open d shell can be several times too narrow.", "With spin–orbit coupling a gap in r²SCAN+rVV10 is usually too narrow, so it needn't be nearer the real one than the gap without.", "The magnetic orders were compared without spin–orbit coupling, which is strong on Os, and can change which is lowest.", "r²SCAN+rVV10 can choose the wrong magnetic order, or give one to a crystal that really has none."], "caution": "The crystal's structure or ground state is in some doubt; see the notes after the results.", "values": {"mean_charges_e": {"Ag": 0.87, "Os": 2.75, "Cl": 0.03, "F": -0.61}, "mean_basin_volumes_Å3": {"Ag": 18.8, "Os": 10.6, "Cl": 28.7, "F": 15.7}}, "structure": {"cell": {"a": 7.266, "b": 8.396, "c": 6.253}, "sites": [["Ag", "2a", 0, 0, 0], ["Os", "2b", 0.5, 0, 0], ["Cl", "4j", 0, 0.1191, 0.5], ["F", "4i", 0, 0.2743, 0], ["F", "8o", 0.3115, 0, 0.2069]], "relaxed_in": "r²SCAN+rVV10", "starting_structure": "a calculated one from the Alexandria database"}, "ground_state": {"method": "r²SCAN+rVV10", "program": "our DFT code", "energy_above_hull_meV_per_atom": 47, "magnetic_order": "ferromagnetic", "kind_of_order_is_decided_in_this_method": false}, "notes_on_the_results": {"notes": ["The basins leave out 5% of the cell, where the density is under 0.001 electrons per bohr³.", "The remaining notes are on the crystal's structure and ground state.", "The crystal's relaxation began in space group Pmmn with 20 atoms in the primitive cell, and ended within 0.03 Å of the higher symmetry of space group Cmmm.", "The magnetic order is undecided, since the lowest states are too close to rank with confidence.", "The gap depends on the order: in r²SCAN+rVV10 and on the same k-points, another state, with opposed spins and no net moment, has a gap that is 0.06 eV wider."]}, "run_times": {"this_property": ["Our DFT code, r²SCAN+rVV10 single point with Bader charges (20 atoms, 128 k-points, spin-polarised): 44 s on 16 vCPUs (Intel Xeon)."]}}